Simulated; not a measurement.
{"formula": "BaAl2SiS6", "space_group": "P1", "property": "Pockels effect", "method": {"name": "r²SCAN perturbation theory for χ⁽²⁾, the Raman tensors, the Born charges and the vibrations at Γ, in a clamped cell at 0 K and at low optical frequency", "program": "The DFT code, with our own scripts for combining those by Veithen, Gonze and Ghosez's formula", "known_error": "In our tests on ten bulk crystals with gaps over 1.5 eV in r²SCAN, a main entry was typically 16% from the measured one and 0.6 to 1.3 times it, but three or four times off against films of AlN and GaN, and other entries were rougher."}, "notes": ["r is in Voigt's notation, with x along a and y in the plane of a and b. Symmetry gives the entries that aren't listed, and all change sign in the inverted crystal.", "Each largest value is over all polarisations of the light and directions of the field. The field's sense, which isn't given, is the one that makes r positive, and its parts' signs follow that.", "A field E changes the refractive index n by −n³rE/2.", "The electrons' and the ions' parts are given for the six largest entries only.", "The remaining notes are on the crystal's structure and ground state.", "The gap in r²SCAN is typically 20 to 30% too narrow, by our tests."], "structure": {"cell": {"a": 6.157, "b": 6.241, "c": 6.398, "alpha": 99.28, "beta": 103.82, "gamma": 98.17}, "sites": [["Ba", "1a", 0, 0, 0], ["Al", "1a", 0.5247, 0.3865, 0.8238], ["Al", "1a", 0.7869, 0.5255, 0.4163], ["Si", "1a", 0.3699, 0.8133, 0.556], ["S", "1a", 0.1092, 0.5936, 0.2998], ["S", "1a", 0.2458, 0.1172, 0.5817], ["S", "1a", 0.4219, 0.7231, 0.8681], ["S", "1a", 0.5653, 0.2629, 0.1372], ["S", "1a", 0.6788, 0.858, 0.4637], ["S", "1a", 0.8582, 0.4332, 0.7454]], "relaxed_in": "r²SCAN", "starting_structure": "a guess, made by putting other elements into another crystal's structure, and relaxing or resizing it with learned potentials"}, "values": {"largest_r_pm_per_V": 3.7, "largest_n3r_pm_per_V": 36.0, "largest_n3r_over_the_permittivity_along_the_field_pm_per_V": 3.48, "of_the_largest_r": {"light_polarised": "at θ = 26° from z and φ = −93° from x", "field": "at θ = 22° from z and φ = −103° from x", "electrons_part_pm_per_V": 1.75, "ions_part_pm_per_V": 1.95, "clamped_permittivity_along_the_field": 10.3, "vibrations_that_give_most": [{"frequency_cm-1": 70, "part_pm_per_V": 0.79, "kinetic_energy": "66% on Ba and 23% on S"}, {"frequency_cm-1": 62, "part_pm_per_V": 0.55, "kinetic_energy": "66% on Ba and 23% on S"}, {"frequency_cm-1": 134, "part_pm_per_V": 0.35, "kinetic_energy": "85% on S and 13% on Al"}]}, "r_pm_per_V": {"r33": -2.53, "r21": 1.66, "r43": 1.59, "r22": -1.54, "r11": -1.54, "r62": 1.49, "r32": 1.35, "r12": -1.34, "r61": -1.32, "r51": 0.88, "r23": -0.72, "r42": -0.66, "r13": 0.62, "r31": 0.51, "r41": 0.46, "r52": 0.42, "r63": 0.4, "r53": 0.35}, "electrons_parts_pm_per_V": {"r33": -0.83, "r21": 0.76, "r43": 1.02, "r22": -0.82, "r11": -1.27, "r62": 0.78}, "ions_parts_pm_per_V": {"r33": -1.7, "r21": 0.9, "r43": 0.57, "r22": -0.73, "r11": -0.27, "r62": 0.72}, "refractive_indices_for_light_polarised": {"at θ = 36° from z and φ = −129° from x": 2.13, "at θ = 89° from z and φ = −38° from x": 2.155, "at θ = 54° from z and φ = 52° from x": 2.182}}, "ground_state": {"method": "r²SCAN", "program": "dft", "energy_above_hull_meV_per_atom": 0, "magnetic_order": "none"}, "notes_on_the_results": {"notes": ["The electrons' response keeps r²SCAN's own gap, which is about 3.7 eV on its k-mesh, though a mesh can miss the band edges. The cell is clamped, as above its acoustic resonances, so the part that a piezoelectric strain adds is left out.", "The product n³r is largest for about the same light and field as r.", "The ratio of n³r to the clamped permittivity along the field is largest for about the same light and field as r."]}, "run_times": {"this_property": ["r²SCAN DFPT Raman tensors and χ⁽²⁾ with their ground state (10 atoms, 3×3×3 k-mesh, 4×4×4 k-mesh for the density and further k-points of its own for the field's response): 3.0 min on 16 vCPUs (AMD EPYC).", "r²SCAN DFPT Γ-point phonons, permittivity and Born charges with their ground state (10 atoms, 48 k-points, further k-points of its own for the field's response): 27 s on 16 vCPUs (AMD EPYC).", "Together these used 56 vCPU-minutes."]}}